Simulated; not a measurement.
{"formula": "TiS2", "space_group": "I4/m", "property": "elastic stiffness", "method": {"name": "r²SCAN, from the stresses under strains of about 1% with the atoms relaxed, at 0 K", "program": "dft", "known_error": "In our tests of r²SCAN on semiconductors and insulators without moments, the bulk modulus was typically 6% from the measured one (167 crystals), and the shear modulus 4%, mostly too high (57)."}, "notes": ["The constants are the independent ones, in Voigt's notation, with x along a and y in the plane of a and b."], "structure": {"cell": {"a": 12.573, "c": 3.424}, "sites": [["Ti", "8h", 0.166, 0.3316, 0], ["S", "8h", 0.0385, 0.666, 0], ["S", "8h", 0.3043, 0.6472, 0]], "relaxed_in": "r²SCAN", "starting_structure": "a calculated one from the Open Quantum Materials Database"}, "values": {"bulk_modulus_GPa": null, "shear_modulus_GPa": null, "young_modulus_GPa": null, "poisson_ratio": null, "elastically_stable": false, "elastic_constants_GPa": {"C11": 55.3, "C12": 46.3, "C13": 25.8, "C33": 132, "C44": 36.7, "C66": 12.2, "C16": -10.4}, "density_g_per_cm3": 2.75}, "measured": ["Measured on TiS2 (hexagonal, P-3m1): density 3.22 g/cm³.", "Measured on TiS2 (P-3m1): density 3.22 g/cm³ (approximate).", "Measured on TiS2 (P-3m1): density 3.24 g/cm³."], "ground_state": {"method": "r²SCAN", "program": "dft", "energy_above_hull_meV_per_atom": 55, "magnetic_order": "none"}, "notes_on_the_results": {"notes": ["The crystal is mechanically unstable, and has no moduli: a strain in the proportions ε₁ = 1, ε₂ = −1, ε₆ = 1.4 lowers its energy.", "The remaining notes are on the crystal's structure and ground state.", "The crystal lies 55 meV per atom above another structure of this formula, one from the Materials Project in space group P-3m1.", "At its size, the gap in r²SCAN is typically 20 to 40% too narrow, by our tests, and can be under half the real one."]}, "run_times": {"this_property": ["r²SCAN relaxation in a fixed cell for the elastic constants, 5 runs (12 atoms, 192 k-points): from 7 s (2 steps) to 50 s (5 steps) on 16 vCPUs, summing to 2.9 min.", "r²SCAN single point for the elastic constants (12 atoms, 192 k-points): 17 s on 4 vCPUs (Intel Xeon).", "Together these used 48 vCPU-minutes."]}}